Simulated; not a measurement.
{"formula": "HfVSn4", "space_group": "I4/mcm", "property": "orbital make-up of the electronic states", "method": {"name": "r²SCAN, with Löwdin's projections of the states", "program": "our DFT code", "known_error": "In our tests on 61 crystals, our DFT code and VASP agreed within 0.05 eV on a centre and 1 point on a share nine times in ten, but another choice of orbitals often changes a share by 10 to 60% of itself, and typically moves a centre by 0.1 eV, or by 0.3 for an early metal's d and 0.7 for a metal's p."}, "notes": ["Our DFT code projects the states on free atoms' orbitals, made orthogonal by Löwdin's method, and our own script averages over energy, so counts and shares are approximate.", "A shell's centre is the mean energy of the middle 80% of its filled states, over all its element's atoms, and its marks are the means around their 10% and 90% points. Its count includes its share of the bonds, so a formally empty shell has one too.", "Energies are from the Fermi level, and states are counted down to −17 eV. A shell may have gaps between its marks, so its centre is a mean and needn't be a level. Weight in a distant band can pull a mark far out, and the centre too.", "Densities of states are of both spins, and are converged to about 5%, except beside narrow peaks and in dips. Those at the Fermi level are averaged over about 0.1 eV, so beside a steep edge they take in its tail.", "The rest of the states lies in shells that aren't named, such as most elements' outer s, or in no orbital, as between the atoms. Most metals' empty p shells aren't projected on, so their neighbours' counts and shares take in part of that weight.", "These states are calculated without spin–orbit coupling, which would split Hf 5d and Sn 5p.", "The remaining notes are on the crystal's structure and ground state.", "r²SCAN puts grey tin, the reference for Sn, about 0.1 eV per atom too far below white tin, the metal (against the real difference in Mehl et al., arXiv:2010.07168). So a metal's formation energy can be about 0.1 eV too high for each Sn atom, as our fit to measured intermetallics also finds, with a wide scatter. That changes its energy above the hull only where elemental Sn is a competing phase.", "r²SCAN can give a metal moments that are too large, or that the real one lacks, and can choose the wrong order."], "values": {"filled_shells": {"Hf 5d": {"electrons_per_atom": 3.1, "centre_eV": -2.26, "lower_mark_eV": -6.5, "upper_mark_eV": -0.4}, "V 3d": {"electrons_per_atom": 4.0, "centre_eV": -1.39, "lower_mark_eV": -3.7, "upper_mark_eV": -0.4}, "Sn 5s": {"electrons_per_atom": 1.5, "centre_eV": -7.19, "lower_mark_eV": -10.0, "upper_mark_eV": -2.8}, "Sn 5p": {"electrons_per_atom": 2.6, "centre_eV": -2.99, "lower_mark_eV": -7.7, "upper_mark_eV": -0.7}}, "states_at_the_fermi_level_per_eV_per_atom": 0.42, "mean_states_per_eV_per_atom_in_ranges_from_the_fermi_level": {"−1.5 to 0 eV": 0.78, "−0.3 to 0 eV": 0.47, "0 to 0.3 eV": 0.43, "0 to 1.5 eV": 0.62}, "shares_at_the_fermi_level_percent": {"Sn 5p": 34, "V 3d": 32, "Hf 5d": 25, "Sn 5s": 5, "the rest": 4}, "states_at_the_fermi_level_per_eV_per_atom_of_its_element": {"Hf 5d": 0.63, "V 3d": 0.8, "Sn 5s": 0.028, "Sn 5p": 0.22}}, "structure": {"cell": {"a": 6.864, "c": 11.528}, "sites": [["Hf", "4c", 0, 0, 0], ["V", "4a", 0, 0, 0.25], ["Sn", "16l", 0.1575, 0.6575, 0.1372]], "relaxed_in": "r²SCAN", "starting_structure": "a calculated one from the Alexandria database"}, "ground_state": {"method": "r²SCAN", "program": "our DFT code", "energy_above_hull_meV_per_atom": 105, "magnetic_order": "ferromagnetic"}, "notes_on_the_results": {"notes": ["Within 1.5 eV of the Fermi level the density of states, per eV and atom and averaged over about 0.1 eV, is highest (1.05) at the lower end of that range. Within 1.5 eV of the Fermi level it is lowest (0.42) at −0.05 eV."]}, "run_times": {"this_property": ["Our DFT code, r²SCAN single point with density of states (12 atoms, 6×6×6 k-mesh, 12×12×12 k-mesh for the density of states, spin-polarised): 81 s on 16 vCPUs (Intel Xeon)."]}}